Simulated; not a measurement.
{"formula": "ZnMnIn2F6", "space_group": "Fm-3m", "property": "lattice thermal conductivity", "of": {"temperature_K": 300}, "method": {"name": "harmonic phonons by finite displacements in r²SCAN+U", "program": "Our DFT code for the forces and phonopy 4.13 for the interpolation, with our own scripts for the force constants and sums", "known_error": "In our tests of r²SCAN, 11 of 136 crystals with a measured structure had an imaginary mode, and in 7 crystals whose lowest mode was at 20i to 73i cm⁻¹, VASP's lay within 9 cm⁻¹ of it."}, "notes": ["Its magnetic state has less symmetry than its space group, as has any distortion that comes with it, which can split modes, and where it makes two kinds of one named point, the softer is listed.", "The remaining notes are on the crystal's structure and ground state.", "In our tests on five chlorides and bromides, the gap in r²SCAN with a U was up to 1.5 eV too narrow. We have tested no fluoride, whose gap may be several eV too narrow.", "r²SCAN+U can choose the wrong magnetic order, or give one to a crystal that really has none."], "caution": "Some of these results are doubtful; see the notes after them.", "structure": {"cell": {"a": 8.356}, "sites": [["Zn", "4a", 0, 0, 0], ["Mn", "4b", 0.5, 0.5, 0.5], ["In", "8c", 0.25, 0.25, 0.25], ["F", "24e", 0.2451, 0, 0]], "relaxed_in": "r²SCAN+U (U = 1.7 eV on Mn)", "starting_structure": "a calculated one from the Alexandria database"}, "values": {"conductivity_W_per_m_K": null}, "ground_state": {"method": "r²SCAN+U", "program": "our DFT code", "energy_above_hull_meV_per_atom": 62, "magnetic_order": "antiferromagnetic"}, "notes_on_the_results": {"notes": ["No conductivity was calculated, since the Boltzmann equation needs every phonon to be real.", "There are imaginary modes at 1 of the 4 wavevectors that were calculated. The lowest calculated mode is 42i cm⁻¹ at Γ. It has 55% of its kinetic energy on F and 41% on In. F moves furthest. So the crystal would distort at 0 K, unless zero-point motion prevents it. Heat can make such a structure stable, which harmonic phonons can't show."]}, "run_times": {"this_property": ["Our DFT code, r²SCAN+U single point (20 atoms, 64 k-points, spin-polarised): 28 s on 4 vCPUs (AMD EPYC).", "Our DFT code, r²SCAN+U single point, 29 runs (spin-polarised): from 13 s (20 atoms, 64 k-points) to 37 s (40 atoms, 32 k-points) on 16 vCPUs, summing to 11 min.", "Our DFT code, PBEsol+U single point (20 atoms, 36 k-points, spin-polarised): 10 s on 4 vCPUs (AMD EPYC).", "Our DFT code, PBEsol+U relaxation (20 atoms, 36 k-points, spin-polarised, 5 steps): 18 s on 4 vCPUs (AMD EPYC).", "Our DFT code, PBEsol+U relaxation (20 atoms, 150 k-points, spin-polarised, 2 steps): 10 s on 16 vCPUs (AMD EPYC).", "Our DFT code, PBEsol+U single point with band energies, 2 runs (20 atoms, 150 k-points, spin-polarised): 9 s (bands at 24 k-points) and 15 s (bands at 65 k-points) on 16 vCPUs (AMD EPYC).", "Our DFT code, PBEsol+U DFPT permittivity and Born charges with their ground state (20 atoms, 64 k-points, further k-points of its own for the field's response, spin-polarised): 25 s on 16 vCPUs (AMD EPYC).", "phonopy, phonon spectrum and thermal properties from given force constants (10 atoms): 3 s on 4 vCPUs (AMD EPYC).", "phonopy, phonon density of states from given force constants (10 atoms): 2 s on 4 vCPUs (AMD EPYC).", "Together these used 3.2 vCPU-hours."]}}